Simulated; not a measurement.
{"formula": "SrPdSn2Si", "space_group": "I4mm", "property": "electric field gradients and quadrupole couplings", "method": {"name": "r²SCAN", "program": "our DFT code", "known_error": "In our tests on 74 crystals, 83 quadrupole couplings of various elements lay typically 10% from the measured ones, and within 25% four times in five, though small ones can be far off."}, "notes": ["The gradients are for atoms at rest. Vzz is the tensor's principal value of largest size. A coupling is the size of eQVzz/h, for the isotope's tabulated quadrupole moment Q (Stone, IAEA, INDC(NDS)-0833, 2021).", "Spin–orbit coupling is left out, which can move the gradients at and beside Sn. In our tests it moved some heavy elements' by next to nothing, and Bi's in Bi₂Se₃ by over half.", "The gradient at Pd is what is left of large parts that cancel. In our repeats of gradients over 0.3 × 10²¹ V/m² that passed our other checks, our DFT code's and VASP's sizes differed by over a quarter at 3 of 36 sites of Pd and 12 of 55 of Pt."], "caution": "Some of these results are doubtful; see the notes after them.", "structure": {"cell": {"a": 4.648, "c": 10.865}, "sites": [["Sr", "2a", 0, 0, 0], ["Pd", "2a", 0, 0, 0.3723], ["Sn", "4b", 0, 0.5, 0.2441], ["Si", "2a", 0, 0, 0.5887]], "relaxed_in": "r²SCAN", "starting_structure": "a calculated one from the Open Quantum Materials Database"}, "values": {"sites": {"Sr": {"Vzz_1e21_V_per_m2": 2.78, "asymmetry": 0.0, "isotope": "87Sr", "quadrupole_coupling_size_MHz": 20.5, "highest_NQR_line_MHz": 3.42}, "Pd": {"Vzz_1e21_V_per_m2": -4.0, "asymmetry": 0.0, "Vzz_axis": "along c (towards a neighbouring Si)", "isotope": "105Pd", "quadrupole_coupling_size_MHz": 63.8, "highest_NQR_line_MHz": 19.2}, "Sn": {"Vzz_1e21_V_per_m2": 15.6, "asymmetry": 0.6}, "Si": {"Vzz_1e21_V_per_m2": -3.56, "asymmetry": 0.0}}}, "ground_state": {"method": "r²SCAN", "program": "our DFT code", "energy_above_hull_meV_per_atom": 32, "magnetic_order": "none"}, "notes_on_the_results": {"notes": ["By Löwdin's projections, Pd's d orbitals hold 9.32 electrons, and dxy + dx²−y² − (dxz + dyz)/2 − dz² is +0.03, with z along the axis of Vzz. These counts move charge from anions to cations, so they compare only between sites with like neighbours, and to about 0.03 electron. A positive imbalance makes Vzz more positive, but uneven p orbitals, which aren't counted, often outweigh it.", "At Sr, Sn and Si, a coarser mesh of k-points may change the gradient by up to a quarter, or by 0.04 × 10²¹ V/m² where it is small."]}, "run_times": {"this_property": ["Our DFT code, r²SCAN single point with electric field gradients (5 atoms, 3,888 k-points): 14 s on 16 vCPUs (AMD EPYC).", "Our DFT code, r²SCAN single point with electric field gradients (5 atoms, 1,600 k-points): 23 s on 4 vCPUs (AMD EPYC).", "Our DFT code, r²SCAN single point (5 atoms, 864 k-points): 20 s on 4 vCPUs (AMD EPYC).", "Together these used 6.6 vCPU-minutes."]}}